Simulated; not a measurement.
{"formula": "Ca2Zn2Sn3", "space_group": "Cmcm", "property": "relaxed structure and formation energy", "method": {"name": "r²SCAN", "program": "dft", "known_error": "On alloys and other crystals with few anions or none in our tests, it missed measured formation enthalpies by 0.05 eV per atom and volumes by 1.5% on average. Its competing phases and elements may have used any of our builds. Put on one zero, their energies agreed within 0.13 meV per atom in nine of ten, but about one magnetic run in fifty ended in another state."}, "notes": ["The values with spin–orbit coupling rest on a further run, with no atom moved. All the others leave it out.", "The hull is built from a list of measured and predicted phases of these elements, in the same method. Most of those were relaxed by a learned potential and then loosely by DFT, which in a few left the potential's cell as it was.", "The states at the Fermi level are averaged over about 0.1 eV.", "A label such as Ca1 counts that element's sites, in the structure's order.", "The formation energy is relative to fcc Ca, hcp Zn and grey Sn.", "Our list of phases has no other structure of this formula, so none was compared.", "r²SCAN puts grey tin, the reference for Sn, about 0.1 eV per atom too far below white tin, the metal (against the real difference in Mehl et al., arXiv:2010.07168). So a metal's formation energy can be about 0.1 eV too high for each Sn atom, as our fit to measured intermetallics also finds, with a wide scatter. That changes its energy above the hull only where elemental Sn is a competing phase."], "values": {"formation_energy_eV_per_atom": -0.425, "energy_above_hull_meV_per_atom": 81, "cohesive_energy_eV_per_atom": 2.84, "band_gap_eV": 0.0, "states_at_fermi_level_per_eV_per_atom": 0.26, "unenhanced_sommerfeld_coefficient_mJ_per_K2_per_mol_of_atoms": 0.62, "density_g_per_cm3": 5.41, "volume_Å3_per_atom": 24.88, "magnetic_order": "none", "formation_energy_with_spin_orbit_eV_per_atom": -0.426, "band_gap_with_spin_orbit_eV": 0.0, "states_at_fermi_level_with_spin_orbit_per_eV_per_atom": 0.26, "dimensions_of_bonding": 3, "is_polar": false, "nearest_neighbours_Å": {"Zn–Zn": 2.66, "Zn–Sn": 2.7, "Ca–Sn": 3.27, "Ca–Zn": 3.28}, "neighbours": {"Ca1": "9 Sn (4 at 3.27, 4 at 3.59 and 1 at 3.65 Å) and 3 Ca (2 at 3.96 and 1 at 4.04 Å)", "Ca2": "6 Zn (2 at 3.28 and 4 at 3.38 Å), 8 Sn (4 at 3.31, 2 at 3.44 and 2 at 3.80 Å) and 1 Ca at 4.04 Å", "Zn": "1 Zn at 2.66 Å, 4 Sn (1 at 2.70, 1 at 2.78 and 2 at 2.81 Å) and 3 Ca (1 at 3.28 and 2 at 3.38 Å)", "Sn1": "6 Zn (2 at 2.78 and 4 at 2.81 Å) and 5 Ca (2 at 3.44, 1 at 3.65 and 2 at 3.80 Å)", "Sn2": "1 Zn at 2.70 Å, 2 Sn at 2.83 and 2.88 Å and 6 Ca (2 at 3.27, 2 at 3.31 and 2 at 3.59 Å)"}, "lowest_mixture_of_other_formulas": [{"formula": "CaZnSn", "space_group": "P6_3mc", "share_of_atoms": 0.857, "formation_energy_eV_per_atom": -0.59, "structure_is_from": "the Materials Project"}, {"formula": "Sn", "share_of_atoms": 0.143}], "energy_above_that_mixture_meV_per_atom": 81}, "structure": {"cell": {"a": 4.82, "b": 20.297, "c": 7.121}, "sites": [["Ca", "4c", 0, 0.0427, 0.25], ["Ca", "4c", 0, 0.8435, 0.25], ["Zn", "8f", 0, 0.3043, 0.5632], ["Sn", "4c", 0, 0.2223, 0.25], ["Sn", "8f", 0, 0.4313, 0.0513]], "relaxed_in": "r²SCAN", "before_relaxation": {"source": "a guess, made by putting other elements into a known structure and scaling its cell", "space_group": "Cmcm", "cell": {"a": 4.84, "b": 19.705, "c": 7.281}, "sites": [["Ca", "4c", 0, 0.0495, 0.25], ["Ca", "4c", 0, 0.8462, 0.25], ["Zn", "8f", 0, 0.3131, 0.5574], ["Sn", "4c", 0, 0.2236, 0.25], ["Sn", "8f", 0, 0.4412, 0.0737]]}}, "notes_on_the_results": {"notes": ["DFT reaches this structure both by itself and after a learned potential has taken the relaxation's first steps. No distortion of lower symmetry was looked for, except any that an order of spins or orbitals brings, so the crystal may be unstable against one.", "No moments survive from a start with parallel spins.", "Its electrons could fill whole bands, but these overlap the next by at least 0.70 eV."]}, "run_times": {"relaxation_and_ground_state": ["The learned potential PET-MAD, first guess at the structure, which DFT may not use (14 atoms): 11 s on 4 vCPUs (Intel Xeon).", "r²SCAN single point, 3 runs (14 atoms): from 14 s (135 k-points, light settings) to 20 s (36 k-points, spin-polarised) on 4 vCPUs (AMD EPYC), summing to 53 s.", "r²SCAN single point, 2 runs (14 atoms): 10 s (135 k-points, spin-polarised, light settings) and 12 s (288 k-points) on 16 vCPUs (AMD EPYC).", "r²SCAN relaxation, 3 runs (14 atoms): from 12 s (48 k-points, 5 steps) to 29 s (120 k-points, 8 steps) on 16 vCPUs (AMD EPYC), summing to 67 s.", "r²SCAN single point with band energies, 4 runs (14 atoms, 120 k-points): from 13 s (bands at 57 k-points) to 42 s (bands at 415 k-points) on 16 vCPUs (AMD EPYC), summing to 92 s.", "r²SCAN single point with density of states (14 atoms, 48 k-points, 384-point k-mesh for the density of states): 14 s on 16 vCPUs (AMD EPYC).", "r²SCAN+SOC single point with density of states (14 atoms, 48 k-points, 384-point k-mesh for the density of states): 52 s on 16 vCPUs (AMD EPYC).", "Together these used 70 vCPU-minutes."]}}